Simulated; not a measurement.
{"formula": "YbRhSn", "space_group": "P-62m", "property": "plasma frequency and Fermi velocity", "method": {"name": "r²SCAN", "program": "The DFT code and BoltzTraP2 26.3.1", "known_error": "In our tests on 28 metals, its plasma frequencies missed the measured ones by 13% in the median and were mostly too high, most of all in the magnets Fe and FeSn, at 1.7 and 2.6 times the measured."}, "notes": ["BoltzTraP2 interpolated the bands from 629 irreducible k-points. The sums over the Fermi surface are at 300 K, without spin–orbit coupling. The plasma frequency is Drude's, unscreened. All electrons are taken to have one mean free path λ, which isn't calculated. Correlations that make electrons heavier are left out.", "The remaining notes are on the crystal's structure and ground state.", "A real form can lie above another if it is made at high pressure or temperature. DFT can also misrank two forms, as r²SCAN puts rutile above anatase, and hcp Co above bcc.", "r²SCAN binds trivalent Yb too weakly, by about 0.6 eV for each Yb atom beyond its usual error, and divalent YbCl₂ by 0.4, in our tests against measurement. It also puts Yb's filled 4f levels too high, which narrows the gap of a compound of divalent Yb or closes it."], "caution": "The crystal's structure or ground state is in some doubt; see the notes after the results.", "values": {"plasma_frequency_eV": 2.47, "rms_fermi_velocity_1e5_m_per_s": 2.31, "resistivity_times_mean_free_path_1e-16_ohm_m2": 20.3, "lowest_plasma_frequency_eV": 2.33, "highest_plasma_frequency_eV": 2.73, "resistivity_times_mean_free_path_along_best_axis_1e-16_ohm_m2": 16.0, "resistivity_times_mean_free_path_along_worst_axis_1e-16_ohm_m2": 23.4}, "structure": {"cell": {"a": 7.352, "c": 3.995}, "sites": [["Yb", "3f", 0.4077, 0, 0], ["Rh", "1a", 0, 0, 0], ["Rh", "2d", "1/3", "2/3", 0.5], ["Sn", "3g", 0.7407, 0, 0.5]], "relaxed_in": "r²SCAN", "starting_structure": "a measured one from the Crystallography Open Database"}, "ground_state": {"method": "r²SCAN", "program": "dft", "energy_above_hull_meV_per_atom": 15, "magnetic_order": "none"}, "notes_on_the_results": {"notes": ["The plasma frequency is 2.33 eV in the ab plane and 2.73 along c, with a root mean square of 2.47. On their own k-mesh, these sums have 0.91 states per eV and atom at the Fermi level.", "The resistivity times λ is 23.4 × 10⁻¹⁶ Ω m² in the ab plane and 16.0 along c, with a harmonic mean of 20.3.", "The remaining notes are on the crystal's structure and ground state.", "Its cell's c ends 9% longer than in the measured structure from which it began, which is beyond the usual error.", "The crystal lies 15 meV per atom above another structure of this formula, one built by analogy in space group Pnma.", "Spin–orbit coupling takes the ground state's density of states at the Fermi level from 0.97 to 2.16 per eV per atom. So large a change may come from a sharp peak, and is then unreliable."]}, "run_times": {"this_property": ["r²SCAN single point with band energies, 2 runs (9 atoms, 270 k-points): 48 s (bands at 56 k-points) and 85 s (bands at 108 k-points) on 4 vCPUs (AMD EPYC).", "r²SCAN single point with band energies, 5 runs (9 atoms, 270 k-points): from 37 s (bands at 252 k-points) to 76 s (bands at 629 k-points) on 16 vCPUs (AMD EPYC), summing to 4.2 min.", "BoltzTraP2, band interpolation and Boltzmann transport, 4 runs (9 atoms): from 9 s (26 bands, 108 irreducible k-points) to 15 s (26 bands, 629 irreducible k-points) on 4 vCPUs (Intel Xeon), summing to 44 s.", "Together these used 80 vCPU-minutes."]}}